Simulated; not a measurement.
{"formula": "Cu3Al", "space_group": "P4/mmm", "property": "relaxed structure and formation energy", "method": {"name": "r²SCAN", "program": "dft", "known_error": "On alloys and other crystals with few anions or none in our tests, it missed measured formation enthalpies by 0.05 eV per atom and volumes by 1.5% on average. Its competing phases and elements may have used any of our builds. Put on one zero, their energies agreed within 0.13 meV per atom in nine of ten, but about one magnetic run in fifty ended in another state."}, "notes": ["A learned potential took the relaxation's first steps, and DFT finished it. No distortion of lower symmetry was looked for, except any that an order of spins or orbitals brings, so the crystal may be unstable against one.", "The hull is built from a list of measured and predicted phases of these elements, in the same method. Most of those were relaxed by a learned potential and then loosely by DFT, which in a few left the potential's cell as it was.", "In our tests the cohesive energies of 22 transition metals missed by 0.4 eV per atom on average, and a compound carries its elements' errors in proportion.", "The states at the Fermi level are averaged over about 0.1 eV.", "A label such as Cu1 counts that element's sites, in the structure's order.", "The formation energy is relative to fcc Cu and fcc Al."], "values": {"formation_energy_eV_per_atom": -0.147, "energy_above_hull_meV_per_atom": 52, "cohesive_energy_eV_per_atom": 3.97, "band_gap_eV": 0.0, "states_at_fermi_level_per_eV_per_atom": 0.27, "unenhanced_sommerfeld_coefficient_mJ_per_K2_per_mol_of_atoms": 0.63, "density_g_per_cm3": 7.45, "volume_Å3_per_atom": 12.13, "magnetic_order": "none", "dimensions_of_bonding": 3, "is_polar": false, "nearest_neighbours_Å": {"Cu–Cu": 2.49, "Cu–Al": 2.53}, "neighbours": {"Cu1": "8 Cu at 2.49 Å and 2 Al at 2.74 Å", "Cu2": "6 Cu (4 at 2.49, 1 at 2.68 and 1 at 2.81 Å) and 4 Al at 2.53 Å", "Al": "10 Cu (8 at 2.53 and 2 at 2.74 Å) and 4 Al at 2.97 Å"}, "lowest_mixture_of_other_formulas": [{"formula": "Cu10Al3", "space_group": "P6_3/m", "share_of_atoms": 0.75, "formation_energy_eV_per_atom": -0.188, "structure_is_by_analogy": true}, {"formula": "Cu9Al4", "space_group": "P-43m", "share_of_atoms": 0.25, "formation_energy_eV_per_atom": -0.23, "structure_is_from": "the Materials Project"}], "energy_above_that_mixture_meV_per_atom": 51}, "measured": ["Measured on Cu3Al (phase not stated): formation enthalpy -16.8 kcal/mol, or -0.182 eV/atom (298 K).", "Measured on Cu3Al (phase not stated): formation enthalpy -16.8 kcal/mol (298 K)."], "structure": {"cell": {"a": 2.972, "c": 5.489}, "sites": [["Cu", "1a", 0, 0, 0], ["Cu", "2h", 0.5, 0.5, 0.2439], ["Al", "1b", 0, 0, 0.5]], "relaxed_in": "r²SCAN", "before_relaxation": {"source": "a calculated one from the Alexandria database", "space_group": "P4/mmm", "cell": {"a": 2.944, "c": 5.798}, "sites": [["Cu", "1a", 0, 0, 0], ["Cu", "2h", 0.5, 0.5, 0.2461], ["Al", "1b", 0, 0, 0.5]]}}, "notes_on_the_results": {"notes": ["The crystal lies 52 meV per atom above another structure of this formula, one from the Materials Project in space group Pmmn. That structure has a formation energy of −0.199 eV per atom and 12.0 Å³ per atom, and is listed with 8 atoms in its primitive cell. On its own mesh of k-points, that structure's gap is zero in r²SCAN. The Materials Project or the COD lists a sample in that space group.", "No lower state came from starting with parallel spins."]}, "run_times": {"relaxation_and_ground_state": ["The learned potential PET-MAD, first guess at the structure, which DFT may not use (4 atoms): 17 s on 4 vCPUs (AMD EPYC).", "r²SCAN single point, 4 runs (4 atoms): from 6 s (192 k-points, spin-polarised) to 7 s (648 k-points, spin-polarised, light settings) on 4 vCPUs, summing to 25 s.", "r²SCAN relaxation (4 atoms, 810 k-points, 5 steps): 11 s on 4 vCPUs (Intel Xeon).", "r²SCAN relaxation (4 atoms, 4,332 k-points, 8 steps): 13 s on 16 vCPUs (AMD EPYC).", "r²SCAN single point with band energies (4 atoms, 968 k-points, bands at 369 k-points): 9 s on 4 vCPUs (AMD EPYC).", "Together these used 7.6 vCPU-minutes."]}}